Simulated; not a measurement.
{"formula": "Cu2MgSiSe2S2", "space_group": "Fmm2", "property": "doping limits", "method": {"name": "r²SCAN supercells of the charged native defects, at one k-point, corrected for their size, and set against HSE06's band edges", "program": "VASP 6.6.1, with our DFT code for the band edges and the permittivity, and pydefect 0.10.1 for the correction", "known_error": "Where two crystals' limits differed by 0.75 eV or more, the one with the lower value had reached the higher measured carrier density in 26 of 26 p-type pairs, mostly against three oxides, and 36 of 47 n-type ones, and in wide gaps the limits can be too hopeful by 0.7 eV or more."}, "notes": ["A limit is the Fermi level at which the first of these native defects costs nothing, and says nothing of whether a dopant dissolves or is shallow.", "The remaining notes are on the crystal's structure and ground state.", "r²SCAN puts Cu's and Ag's filled d levels too high, so such a compound's gap is typically 0.6 to 1.1 eV too narrow, and can close."], "values": {"host_band_gap_eV": 2.41, "p_type_limit_above_valence_band_eV": 0.03, "n_type_limit_below_conduction_band_eV": 1.35, "growth_for_these_limits": "the best for each doping"}, "structure": {"cell": {"a": 7.811, "b": 7.832, "c": 10.548}, "sites": [["Cu", "8b", 0.25, 0.25, 0], ["Mg", "4a", 0, 0, 0.2234], ["Si", "4a", 0, 0, 0.7328], ["Se", "8c", 0, 0.2318, 0.864], ["S", "8d", 0.2214, 0, 0.6101]], "relaxed_in": "r²SCAN", "starting_structure": "a calculated one from the Open Quantum Materials Database"}, "ground_state": {"method": "r²SCAN", "program": "our DFT code", "energy_above_hull_meV_per_atom": 25, "magnetic_order": "none"}, "notes_on_the_results": {"notes": ["The limits are from vacancies of Cu, Mg, Si, Se and S; the vacancy of a whole SiSe₂S₂ ion; interstitial Cu, Mg, Si, Se and S; the antisites S on Cu, S on Mg, S on Si, Se on Cu, Se on Mg, Se on Si, Cu on S, Cu on Se, Mg on S, Mg on Se, Mg on Cu, Si on Cu, Si on Mg, Cu on Mg, Cu on Si, Mg on Si, Si on S and Si on Se. Net charges are in brackets, with any spin. With its electrons paired, each is taken at its usual charges, or, if it has none, at growing charges of both signs, up to one that is too great for it, and beyond 4 only as far as its ions' full charges lead. Unpaired electrons are tried where one of those states has a level for them. A listed state needn't be the defect's stable one anywhere in the gap, and at a high charge may include carriers that the host traps beside it. No molecular ion was calculated as an interstitial. The supercell has 48 atoms, and its images lie 10.2 Å apart. There, at one mean-value k-point, away from Γ, VASP relaxed 120 defect structures with PBEsol, and then, with r²SCAN, each defect's best at each charge that it held. A relaxation stops, often at its first step in the second functional, once it is predicted to gain under 4 meV more in the first or 8 meV in the second, and that gain is counted. One that runs out of steps may have up to 50 meV left. The size correction (after Kumagai and Oba) uses a static permittivity of 8.5 to 8.9 by axis.", "Aligned by the mean electrostatic potential, HSE06's valence-band top lies 0.67 eV below r²SCAN's, and its conduction-band bottom 0.07 eV above r²SCAN's, whose gap is 1.67 eV with the supercell's settings. HSE06 can make a gap this wide too narrow, and both limits too hopeful. In our tests the limits were up to 0.7 eV too hopeful in main-group oxides and nitrides, and the gaps fell shortest in salts, while those of titanates and a tantalate were about right. The chemical potentials are bounded by the crystal's competing phases, calculated in our DFT code with r²SCAN at 0 K. Any lower form of its own formula is ignored. These energies put the crystal 25 meV per atom above its competing phases of other formulas, which is within the functional's error, so it is taken as level with them, which narrows the chemical potentials' range or fixes them.", "p-type limit: 0.03 eV, counted from the valence-band top into the gap. With the Fermi level there, Mg on Cu (+) costs nothing. By HSE06's edges that is too near the edge to tell whether p-type doping is hindered. This is with chemical potentials, counted from the elements at 0 K, of 0.00 eV for Cu, −2.50 eV for Mg, −0.88 eV for Si, −0.50 eV for Se and −0.85 eV for S, in equilibrium with elemental Cu, solid Cu₃SiSe₄ from OQMD, solid Mg₂SiS₄ from the Materials Project, solid MgS from the Materials Project and solid Cu₃SiS₄ from Alexandria. The limit depends on how stable solid Cu₃SiS₄ really is, for which only a predicted structure was used.", "In that growth, with the Fermi level at the valence-band top, the formation energies, in the order in which the donors would pin it, are −0.03 eV for Mg on Cu (+), 0.79 eV for Si on Mg (2+), 1.59 eV for Si on Cu (3+), 0.57 eV for interstitial Cu (+), 1.25 eV for the S vacancy (2+), 1.31 eV for interstitial Mg (2+), 1.61 eV for the Se vacancy (2+), 2.19 eV for Si on Cu (2+, spin 1/2), 4.45 eV for the SiSe₂S₂ vacancy (4+), 2.81 eV for interstitial Si (2+), 1.47 eV for Si on Mg (+, spin 1/2), 4.42 eV for Se on Cu (3+), 3.12 eV for Mg on S (2+), 3.47 eV for Mg on Se (2+), 1.98 eV for Cu on Se (+), 2.04 eV for Se on Mg (+, spin 1/2), 2.04 eV for Cu on S (+), 2.22 eV for the S vacancy (+, spin 1/2), 2.46 eV for Se on Cu (+), 2.53 eV for Se on Si (+, spin 1/2), 2.97 eV for interstitial Mg (+, spin 1/2), 3.21 eV for S on Si (+, spin 1/2), 3.86 eV for interstitial Si (+, spin 1/2), 4.35 eV for Mg on S (+, spin 1/2) and 4.51 eV for Mg on Se (+, spin 1/2). Where a defect costs more at a greater charge, by these energies it never takes that charge with the Fermi level in the gap. Mg on Cu (+) has 2 S at 2.43 Å and 2 Se at 2.50 Å, where Cu had 2 S at 2.29 Å and 2 Se at 2.43 Å.", "n-type limit: 1.35 eV, counted from the conduction-band bottom into the gap. With the Fermi level there, Cu on Mg (−) costs nothing. This is with chemical potentials, counted from the elements at 0 K, of 0.00 eV for Cu, −2.36 eV for Mg, −0.53 eV for Si, −0.59 eV for Se and −1.01 eV for S, in equilibrium with elemental Cu, solid Cu₃SiSe₄ from OQMD, solid Mg₂SiS₄ from the Materials Project, solid MgSe from the Materials Project and solid Mg₂SiSe₄ from the Materials Project. The limit depends on how stable solid Cu₃SiSe₄ really is, for which only a predicted structure was used.", "In that growth, with the Fermi level at the conduction-band bottom, the formation energies, in the order in which the acceptors would pin it, are −1.35 eV for Cu on Mg (−), −1.13 eV for the Cu vacancy (−), −1.92 eV for the Mg vacancy (2−), −1.15 eV for Mg on Si (2−), −0.80 eV for Cu on Si (2−, spin 1/2), −0.96 eV for Cu on Si (3−), 0.51 eV for the Si vacancy (4−), 0.39 eV for the Si vacancy (3−, spin 1/2), 0.64 eV for Se on Mg (2−), 1.19 eV for Se on Mg (3−, spin 1/2), 1.37 eV for S on Mg (3−, spin 1/2), 0.95 eV for S on Mg (2−), 2.04 eV for Se on Mg (4−), 2.07 eV for S on Mg (4−), 1.90 eV for the S vacancy (3−, spin 1/2), 2.03 eV for Cu on S (3−), 0.74 eV for Mg on Si (−, spin 1/2), 3.19 eV for Cu on S (4−, spin 1/2), 1.60 eV for Si on Se (2−), 1.64 eV for the Se vacancy (2−), 1.70 eV for interstitial S (2−), 1.74 eV for Si on S (2−), 1.84 eV for interstitial Se (2−), 2.00 eV for Cu on Se (2−, spin 1/2), 2.07 eV for the S vacancy (2−), 3.16 eV for Cu on Se (3−), 2.29 eV for Cu on S (2−, spin 1/2), 4.96 eV for Mg on Se (4−), 1.47 eV for Se on Mg (−, spin 1/2), 4.61 eV for Mg on Se (3−, spin 1/2), 1.81 eV for the S vacancy (−, spin 1/2), 1.83 eV for S on Mg (−, spin 1/2), 1.98 eV for Si on S (−, spin 1/2), 2.07 eV for the Se vacancy (−, spin 1/2), 2.10 eV for Si on Se (−, spin 1/2), 2.12 eV for Cu on Se (−), 4.27 eV for Mg on S (2−), 4.44 eV for Mg on Se (2−), 2.30 eV for interstitial S (−, spin 1/2), 2.41 eV for interstitial Se (−, spin 1/2), 2.49 eV for Cu on S (−), 4.46 eV for Mg on Se (−, spin 1/2) and 5.02 eV for Mg on S (−, spin 1/2). Where a defect costs more at a greater charge, by these energies it never takes that charge with the Fermi level in the gap. For Mg on S (4−) and a lower form of Mg on Se (4−) there is only a rough estimate from PBEsol, by which each would pin the Fermi level later. Cu on Mg (−) has 2 S at 2.34 to 2.37 Å and 2 Se at 2.46 Å, where Mg had 2 S at 2.48 Å and 2 Se at 2.57 Å.", "The Se vacancy (+), interstitial Si (4+), interstitial Si (3+), S on Cu (3+), S on Cu (+), S on Cu (2+), S on Mg (2+), S on Mg (+), S on Si (2+), Se on Cu (2+), Se on Mg (2+), Se on Si (2+), Cu on S (3+), Cu on S (2+), Cu on Se (3+), Cu on Se (2+), Mg on S (4+), Mg on S (3+), Mg on Se (4+) and Mg on Se (3+) are left out, since each doesn't hold that charge here, and takes electrons from the valence band or from distant atoms. Mg on Se (5−) is left out, since it doesn't hold that charge here, and gives electrons to the conduction band or to distant atoms. Whether a defect holds a charge was tested only in PBEsol or r²SCAN, so a state that is left out might be held with the Fermi level between r²SCAN's band edge and HSE06's. The p-type limit lies beyond r²SCAN's own band edge, so such a state could pin the Fermi level sooner. A hole or an electron in a wide orbital that is made of a band's own states is taken to move with that band's edge from r²SCAN to HSE06. The formation energies above include that change, which is 1.34 eV for Se on Cu (3+), 0.07 eV for Cu on S (4−, spin 1/2) and 0.67 eV for Mg on Si (−, spin 1/2)."]}, "run_times": {"this_property": ["Our DFT code, r²SCAN single point (8 atoms, 4×4×4 k-mesh): 8 s on 4 vCPUs (AMD EPYC).", "Our DFT code, HSE06 single point with band energies (8 atoms, 4×4×4 k-mesh, bands at 3 k-points): 46 s on 16 vCPUs (AMD EPYC).", "Our DFT code, r²SCAN single point with band energies (8 atoms, 128 k-points, bands at 4 k-points): 9 s on 4 vCPUs (AMD EPYC).", "Our DFT code, r²SCAN DFPT Γ-point phonons, permittivity and Born charges with their ground state (8 atoms, 96 k-points, further k-points of its own for the field's response): 42 s on 16 vCPUs (AMD EPYC).", "pydefect, finite-size charge corrections, 189 runs: 2 to 3 s each on 4 vCPUs (AMD EPYC), summing to 8.5 min.", "Its runs, timed or not, include those on the perfect crystal, and any on an element, but not those behind its hull of competing phases."]}}